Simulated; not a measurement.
{"formula": "Sr2CeRhO6", "space_group": "P2_1/c", "property": "band gap", "method": {"name": "HSE06, without phonons or spin–orbit coupling", "program": "dft", "known_error": "In our one test on a magnet of a 4d or 5d metal HSE06's gap was about 2 eV wider than the measured one, and in 44 magnetic insulators of 3d metals it missed by 0.7 eV on average."}, "notes": ["The least direct gap is taken within one spin.", "HSE06's band edges were sought on its k-mesh, at points where the ground state's bands lie at or near their edges, and where its own levels pointed to a narrower gap. So a place that symmetry doesn't fix is usually taken from those bands, and is only rough.", "An atomic sphere holds only a third to three quarters of a 4d or 5d ion's spin.", "Coordinates of k are in the reciprocal axes of the conventional cell.", "The remaining notes are on the crystal's structure and ground state.", "r²SCAN leaves the 4f electron of trivalent Ce at the Fermi level, which can make an insulator a metal. A partly filled 4f shell has several states in r²SCAN, and a calculation can end in one that is up to 0.1 eV per atom above the lowest.", "r²SCAN can choose the wrong magnetic order, or give one to a crystal that really has none."], "caution": "Some of these results are doubtful; see the notes after them.", "structure": {"cell": {"a": 5.834, "b": 5.85, "c": 10.016, "beta": 125.11}, "sites": [["Sr", "4e", 0.2625, 0.0343, 0.7518], ["Ce", "2a", 0, 0, 0], ["Rh", "2d", 0.5, 0, 0.5], ["O", "4e", 0.1896, 0.0168, 0.2661], ["O", "4e", 0.2693, 0.7095, 0.0413], ["O", "4e", 0.3409, 0.2314, 0.0415]], "relaxed_in": "r²SCAN", "starting_structure": "a calculated one from the Alexandria database"}, "values": {"band_gap_eV": 1.56, "gap_type": "indirect, but nearly direct", "valence_top_at": "zone-boundary point k = (0.5, 0.5, −0.5)", "conduction_bottom_at": "near k = (0.5, 0.42, 0)", "least_direct_gap_eV": 1.58, "least_direct_gap_at": "near k = (0.5, 0.45, 0)", "sizes_of_the_largest_moments_within_atomic_spheres_μB": {"Rh": 0.6}}, "ground_state": {"method": "r²SCAN", "program": "dft", "energy_above_hull_meV_per_atom": 25, "band_gap_eV": 0.08, "magnetic_order": "ferromagnetic"}, "notes_on_the_results": {"notes": ["Both edges belong to the minority spin.", "HSE06 can hold up moments and open a false gap in a compound of a 4d or 5d metal that is really a metal, as many ruthenates and molybdates are.", "The remaining notes are on the crystal's structure and ground state.", "The ground state leaves out spin–orbit coupling, which is strong on Rh, and can change or remove the moments, and with them the order and any gap."]}, "run_times": {"this_property": ["HSE06 single point with band energies, 3 runs (20 atoms, 24 k-points, spin-polarised): from 6.9 min (bands at 10 k-points) to 8.3 min (bands at 9 k-points) on 16 vCPUs (Intel Xeon), summing to 23 min."]}}